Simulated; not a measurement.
{"formula": "Zn2(PO4)(OH)", "space_group": "Pnnm", "property": "Bader charges", "method": {"name": "r²SCAN, with Bader's analysis of the density", "program": "our DFT code", "known_error": "In our tests on over 100 crystals, our DFT code's and VASP's mean charges of an element differed by 0.01 e in the median, and by about 0.3 e at most, in perchlorates, where our DFT code's match a calculation with all the electrons."}, "notes": ["Sites are numbered by element in the order of the structure's list, and are given only where an element's atoms differ by 0.05 e or more.", "A Bader charge is not an oxidation state: in a salt it's usually smaller, and in an alloy it also counts how the atoms share the space.", "Our own script averages the atoms' charges, and gives any maximum of the density on a bond between two like atoms of a non-metal or metalloid to those atoms.", "The remaining notes are on the crystal's structure and ground state.", "A measured crystal that otherwise matches it is reported with a distortion to a lower symmetry, which the calculated one lacks.", "A real form can lie above another if it is made at high pressure or temperature. DFT can also misrank two forms, as r²SCAN puts rutile above anatase, and hcp Co above bcc.", "The gap in r²SCAN is typically 20 to 30% too narrow, by our tests."], "caution": "The crystal's structure or ground state is in some doubt; see the notes after the results.", "values": {"mean_charges_e": {"Zn": 1.43, "H": 0.59, "P": 3.87, "O": -1.46}, "charges_of_unlike_sites_e": {"O1": -1.51, "O2": -1.25, "O3": -1.51, "O4": -1.52}, "mean_basin_volumes_Å3": {"Zn": 9.4, "H": 2.8, "P": 2.8, "O": 14.3}}, "structure": {"cell": {"a": 8.059, "b": 8.303, "c": 5.962}, "sites": [["Zn", "4e", 0, 0, 0.2473], ["Zn", "4g", 0.1368, 0.3641, 0], ["H", "4g", 0.2259, 0.0812, 0], ["P", "4g", 0.2498, 0.7408, 0], ["O", "4g", 0.113, 0.6098, 0], ["O", "4g", 0.1149, 0.125, 0], ["O", "4g", 0.4178, 0.6491, 0], ["O", "8h", 0.232, 0.849, 0.2092]], "relaxed_in": "r²SCAN", "starting_structure": "a measured one from the Crystallography Open Database"}, "ground_state": {"method": "r²SCAN", "program": "our DFT code", "energy_above_hull_meV_per_atom": 7, "magnetic_order": "none"}, "notes_on_the_results": {"notes": ["The basins leave out 4% of the cell, where the density is under 0.001 electrons per bohr³.", "The remaining notes are on the crystal's structure and ground state.", "The crystal's relaxation began in space group P2_12_12 with 36 atoms in the primitive cell, and ended within 0.03 Å of the higher symmetry of space group Pnnm.", "The crystal lies 7 meV per atom above another structure of this formula, a measured one (COD 9009553) in space group P-1."]}, "run_times": {"this_property": ["Our DFT code, r²SCAN single point with Bader charges (36 atoms, 120 k-points): 34 s on 16 vCPUs (AMD EPYC)."]}}